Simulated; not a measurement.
{"formula": "LiCdP", "space_group": "F-43m", "property": "an insulator's quasiparticle gap, as photoemission measures it", "method": {"name": "G₀W₀, starting from the crystal as relaxed in r²SCAN", "program": "dft", "settings": {"start": "r²SCAN"}, "as_run": ["G₀W₀ from r²SCAN, by the DFT code, on the structure that r²SCAN relaxed in the DFT code, with the screening's full dependence on frequency and without spin–orbit coupling or phonons."], "by_quantity": ["band gap, least direct gap: G₀W₀ from r²SCAN"], "in_general": "One step of many-body perturbation theory corrects a starting functional's band edges for screened exchange and correlation. Excitons, phonons and spin–orbit coupling, which usually lower absorption edges, are left out. Started from r²SCAN it averaged 0.1 eV above 24 simple solids' measured gaps, and started from HSE06 0.3, scattering by 0.2. From r²SCAN, shallow filled d levels left gaps too narrow, by 1.4 eV in CuCl and 0.5 in ZnO, probably partly because our basis is incomplete. The DFT code calculates the quasiparticle levels. Our own scripts extrapolate them in plane waves and k-points, interpolate the corrections onto the crystal's denser bands, and for heavy atoms may estimate spin–orbit coupling from its effect in r²SCAN."}, "notes": ["G₀W₀ from r²SCAN, by the DFT code, on the structure that r²SCAN relaxed in the DFT code, with the screening's full dependence on frequency and without spin–orbit coupling or phonons."], "values": {"band_gap_by_G₀W₀_from_r²SCAN_in_eV": 1.44, "least_direct_gap_by_G₀W₀_from_r²SCAN_in_eV": 1.44, "excess_of_the_least_direct_gap_over_the_band_gap_by_G₀W₀_from_r²SCAN_in_eV": 0}, "structure": {"cell": {"a": 6.092}, "sites": [["Li", "4a", 0, 0, 0], ["Cd", "4b", 0.5, 0.5, 0.5], ["P", "4c", 0.25, 0.25, 0.25]], "relaxed_in": "r²SCAN", "starting_structure": "a calculated one from the Open Quantum Materials Database"}, "notes_on_the_results": {"notes": ["Band gap by G₀W₀: 1.44 eV, direct, at Γ.", "In r²SCAN, G₀W₀'s two edge states lie 1.11 eV apart. With bare exact exchange in place of r²SCAN's exchange and correlation they would lie 6.1 eV apart, so screening takes back 4.7 eV. The quasiparticles' weights Z are 0.76 at the top and 0.79 at the bottom.", "Convergence: 343 k-points, with the screening and the empty bands cut off at 100 eV, give an unconverged 1.36 eV. Extrapolating the mesh, from 125 and 343 points, changes that by +0.02 eV. Extrapolating the basis, by runs with harder PAW files and cutoffs of up to 600 eV on a coarser mesh, changes it by +0.06 eV. The numerical error is about ±0.06 eV, mostly from the basis.", "Spin–orbit coupling changes r²SCAN's gap by under 0.02 eV."], "on_the_method": {"caveats": ["The numerical error is about ±0.06 eV, mostly from the basis."], "uncertainty_of_the_calculation": {"band gap": "0.06 eV"}}}, "run_times": {"this_calculation": ["G₀W₀@r²SCAN quasiparticle energies with their ground state, 6 runs (3 atoms): from 4 s (2×2×2 k-mesh, 142 bands, 100 eV screening cutoff) to 30 s (2×2×2 k-mesh, 1,900 bands, 600 eV screening cutoff) on 4 vCPUs (Intel Xeon), summing to 77 s.", "r²SCAN single point with band energies (3 atoms, 6×6×6 k-mesh, bands at 28 k-points): 4 s on 4 vCPUs (Intel Xeon).", "r²SCAN+SOC single point with band energies (3 atoms, 6×6×6 k-mesh, with a search for the band edges over many further k-points): 5 s on 4 vCPUs (AMD EPYC).", "Together these used 5.7 vCPU-minutes."]}}